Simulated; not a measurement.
{"subject": "A step of wet etching: the Ge–Si bond of Ge(OH)₃–SiH₃, attacked in water by H₂O₂ with F⁻, as an oxidant, with 3 further water molecules", "context": "The cluster is a free molecule that stands for one site of SiGe, with no lattice to hold it. The etchant is met in buffered HF with H₂O₂. Clusters and etchants are crossed systematically, so this needn't be a workable etch, and one step's rate isn't a film's etch rate.", "cluster_smiles": "[OH][Ge:1]([OH])([OH])[SiH3:2]", "etchant_smiles": "[OH:3][OH:4].[F-]", "numbered_atoms": "1 is the centre, 2 leaves it, and 3 or an atom like it attacks, and parts from 4. Protons on N, O, S and halogens are free to move, so the names are of the starting forms.", "total_charge": -1, "method": {"search": "A learned potential (OrbMol-v2), with a correction for the solvent that we fitted to DFT, searched at random for the complexes, intermediates and saddles, with protons passing directly or by way of the other molecules. It kept only paths on which the named etchant breaks the named bond, though a water may bind the centre too, and which leave the cluster's other bonds whole. So an attack by another of the molecules, on another bond or on a capping group may be faster. Most of that search ran on a quicker network that we taught to copy the potential, which then refined the lowest. A further search sought only a 1,2-shift, in which the oxidant's O binds one end of the bond, and the other end moves on to it as the oxidant splits. All structures are closed shells, so no path by way of radicals, or of the solid's own electrons and holes, was searched.", "structures_and_vibrations": "B3LYP-D4 in PySCF, in a C-PCM continuum of water with SMD's radii (but at least 2 Å for metals), then converged the lowest candidates, followed each saddle downhill to both its ends by relaxations in short steps, and gave the vibrations, by differences of its forces. Its basis is def2-SVP on H to F, and def2-TZVP on heavier atoms without the main groups' f functions, with diffuse functions on N, chalcogens and halogens. Every structure, vibration and energy here is from DFT or beyond. ", "energies": "Final energies are single points by PySCF, in the def2-TZVPD basis with density fitting, in SMD's continuum of water at 25 °C, with SMD18's radii for Br and I and at least 2 Å for each metal. Elements past Kr have def2's scalar-relativistic core potentials, and there is no other relativity, no spin–orbit coupling and no counterpoise correction. The second continuum is C-PCM, with 1.2 times the van der Waals radii (1.32 Å for H, and at least 2.4 Å for metals) and no surface tensions. The values in a vacuum are on the same structures. There most ions with two or more negative charges don't bind their last electrons, which only the basis holds in. CCSD(T) is a composite estimate of its basis limit in a vacuum, with ωB97M-V's solvation energy added: Hartree–Fock in quadruple zeta, MP2's correlation extrapolated from triple and quadruple zeta (both by PySCF), and Psi4's DLPNO-CCSD(T) less its local MP2 in triple zeta, with its normal cut-offs, but for a tight one on pairs and looser ones on triples. The bases are jun-cc-pV(n+d)Z for H, B to F and Al to Cl, cc-pwCVnZ for the d block, and aug-cc-pwCVnZ less its highest diffuse shell for the heavier p block, with core potentials from Cu on. The d block's outer cores and the heavier p block's d shells are correlated, and other cores are frozen. On 14 small reactions of ours, the local approximation was 0.014 eV (0.6% of their mean size) from canonical CCSD(T) on average, and at most 0.04 eV (3%), and bound every complex a little too weakly.", "charges_and_bond_orders": "Charges, Wiberg's bond orders (both in intrinsic atomic orbitals) and frontier levels are ωB97M-V's in SMD. Atoms are numbered by their lines in that point's own structure, and angles are in degrees.", "free_energies": "A free energy adds to each method's energy the zero-point and thermal terms of a rigid rotor and harmonic oscillator, with Grimme's free-rotor entropy for soft modes, at 1 mol/L. Each state is the lowest arrangement that was found for it, with no symmetry number or entropy of conformers, so values are for one bond. Changes of conformer and of hydrogen bonds, the moves of protons away from an intermediate's centre or within the reactants' and products' complexes, and a metal's uptake of water are all taken to be fast.", "barriers_and_rates": "The barrier is the largest rise in free energy along the path, from the separate reactants, their complex, or any intermediate that is reached before that rise's top. B3LYP-D4, with estimated thermal terms, judges which minima off the path are so reached. But where such a minimum seemed deep enough to raise the barrier, and its way in lay within about 30 kJ/mol of that top, ωB97M-V at 25 °C settles it for all methods. Every method's barrier is along the path that is lowest by ωB97M-V, which needn't be its own lowest. Rates are Eyring's, with no tunnelling or recrossing. The continuum is that of pure water at 25 °C at every temperature, which is a rough stand-in for a hot or concentrated bath, and its own entropy is counted in the energy. Bringing molecules together costs a gas's entropy here, so a barrier from the separate reactants probably grows too fast with temperature, by roughly 15 kJ/mol in 100 K, and these rates give no reliable activation energy."}, "known_errors": "These calculations missed their check against measurements, in every method. On 31 measured rates of molecules in water, ωB97M-V's barriers are 13 kJ/mol (17%) off on average, which is over a hundredfold in rate. It orders 49 of 53 clearly different pairs of molecules' rates rightly, but its differences are about as far off as the measured ones are large. Against 19 etch rates of Si, Ge and their compounds, each taken as one site's barrier, it's 27 kJ/mol (30%) off, and orders only 16 of 21 clear pairs rightly, so it doesn't predict selectivities. Its 22 activation energies are 30 kJ/mol (51%) too low on average. No molecule tested an oxidation, fluoride's attack on Si, or any bond of Si or Ge but Si–O, and nothing tested HfO₂, ZrO₂, a low-k film or any III–V compound but AlN. For bonds of Ge, ωB97M-V rightly makes SiGe slower than Si in TMAH, but with a barrier 40 kJ/mol (46%) too high. That of Ge in H₂O₂ is 57 (83%) too high, which wrongly makes it slower than Si there, though it really etches far faster. In our oxidations by peroxides, ωB97M-V is on average 14 kJ/mol (about 12% of the barrier) above CCSD(T) at 100 highest saddles whose O–O is over 1.7 Å, by up to 49, but on average level with it at 292 shorter ones. So a barrier with a long O–O is probably too high, and its choice between two mechanisms with unlike O–O lengths is unreliable. The products' complex is the lowest oxidised form that was found, which may lie further steps beyond the last saddle. In our own tests, three new searches in place of the one, with an earlier and less thorough way of following them up, moved 102 barriers by 4 kJ/mol (6%) on average, 13 of them by over 10, and by at most 26. Converging and vibrating the structures again in a triple-zeta basis on every atom moved 21 smaller cases' barriers by 1.2 kJ/mol (1.4%) on average, and by at most 4. The forces leave out the grid's response. Adding it, on a finer grid, moved 34 structures' free energies by 0.3 kJ/mol on average (0.4% of a typical barrier), and by at most 3.", "separate_reactants": {"about": "The zero of every level is the cluster alone at 1 mol/L, and the etchant together with its waters at 1 mol/L, each in the continuum. That leaves out the coming together of F⁻ and H₂O₂ from a dilute bath, whose free energy is −6 kJ/mol by ωB97M-V at 1 mol/L, from three waters round each. The etchant's waters are arranged as in a further search, for forms with fewer hydrogen bonds, whose softer vibrations lower the free energy. ", "cluster": {"centre": "Ge2", "centre's_charge": 1.35, "centre's_neighbours": [{"atoms": "Ge2–Si5", "group": "SiH₃, which leaves", "length_ang": 2.4, "bond_order": 0.9, "charge": 0.41}, {"atoms": "Ge2–O1", "group": "OH", "length_ang": 1.802, "bond_order": 0.75, "charge": -0.89, "hydrogen_bonds_accepted": 0, "angle_from_the_leaving_atom": 115}, {"atoms": "Ge2–O3", "group": "OH", "length_ang": 1.795, "bond_order": 0.76, "charge": -0.88, "hydrogen_bonds_accepted": 0, "angle_from_the_leaving_atom": 117}, {"atoms": "Ge2–O4", "group": "OH", "length_ang": 1.808, "bond_order": 0.73, "charge": -0.89, "hydrogen_bonds_accepted": 0, "angle_from_the_leaving_atom": 114}], "highest_filled_eV": -10.209, "lowest_empty_eV": 0.716}, "etchant_with_its_waters": {"molecules": "H₂O₂ + F⁻ + 3 H₂O", "highest_filled_eV": -10.671, "imaginary_modes_counted_as_real_per_cm": ["10i"]}}, "mechanism": "oxidation in several steps", "lowest_path_found": [{"point": "the reactants' complex", "molecules": "GeSiH₆O₃ + H₂O₂ + F⁻ + 3 H₂O", "free_energy_at_25_C_kJ_per_mol": {"ωB97M-V": 27.3, "PBE0-D3(BJ)": 19.1, "r²SCAN-D4": 13.6, "LC-ωPBE-D3(BJ)": 31.8, "ωB97M-V in C-PCM": 11.9}, "energy_without_thermal_terms_by_ωB97M-V_kJ_per_mol": -65.1, "centre": "Ge2", "centre's_charge": 1.31, "centre's_neighbours": [{"atoms": "Ge2–Si5", "group": "SiH₃, which leaves", "length_ang": 2.392, "bond_order": 0.92, "charge": 0.43}, {"atoms": "Ge2–O1", "group": "OH", "length_ang": 1.81, "bond_order": 0.73, "charge": -0.87, "hydrogen_bonds_accepted": 1, "angle_from_the_leaving_atom": 114}, {"atoms": "Ge2–O3", "group": "OH", "length_ang": 1.806, "bond_order": 0.74, "charge": -0.87, "hydrogen_bonds_accepted": 1, "angle_from_the_leaving_atom": 115}, {"atoms": "Ge2–O4", "group": "OH", "length_ang": 1.792, "bond_order": 0.8, "charge": -0.89, "hydrogen_bonds_accepted": 0, "angle_from_the_leaving_atom": 112}]}, {"point": "saddle 1", "what": "Between the two ends of its descents, Si5–F8 forms.", "unstable_mode_per_cm": "126i", "that_mode_mostly_changes": ["Si5–F8"], "free_energy_at_25_C_kJ_per_mol": {"ωB97M-V": 52.7, "PBE0-D3(BJ)": 54.4, "r²SCAN-D4": 49.4, "LC-ωPBE-D3(BJ)": 62.4, "ωB97M-V in C-PCM": 36.7}, "energy_without_thermal_terms_by_ωB97M-V_kJ_per_mol": -34.5, "centre": "Ge2", "centre's_charge": 1.28, "centre's_neighbours": [{"atoms": "Ge2–Si5", "group": "SiH₃(F), which leaves", "length_ang": 2.386, "bond_order": 0.9, "charge": 0.53}, {"atoms": "Ge2–O1", "group": "OH", "length_ang": 1.821, "bond_order": 0.71, "charge": -0.84, "hydrogen_bonds_accepted": 1, "angle_from_the_leaving_atom": 112}, {"atoms": "Ge2–O3", "group": "OH", "length_ang": 1.823, "bond_order": 0.7, "charge": -0.84, "hydrogen_bonds_accepted": 1, "angle_from_the_leaving_atom": 121}, {"atoms": "Ge2–O4", "group": "OH", "length_ang": 1.806, "bond_order": 0.77, "charge": -0.88, "hydrogen_bonds_accepted": 1, "angle_from_the_leaving_atom": 112}], "other_changing_bonds": [{"atoms": "Si5–F8", "length_ang": 2.206, "bond_order": 0.15}]}, {"point": "intermediate 1", "what": "an intermediate with the bond whole", "molecules": "GeSiH₆O₃F⁻ + H₂O₂ + 3 H₂O", "free_energy_at_25_C_kJ_per_mol": {"ωB97M-V": 32.9, "PBE0-D3(BJ)": 33.0, "r²SCAN-D4": 25.5, "LC-ωPBE-D3(BJ)": 46.1, "ωB97M-V in C-PCM": 20.4}, "energy_without_thermal_terms_by_ωB97M-V_kJ_per_mol": -61.1, "centre": "Ge2", "centre's_charge": 1.25, "centre's_neighbours": [{"atoms": "Ge2–Si5", "group": "SiH₃(F), which leaves", "length_ang": 2.429, "bond_order": 0.84, "charge": 0.58}, {"atoms": "Ge2–O1", "group": "OH", "length_ang": 1.823, "bond_order": 0.72, "charge": -0.9, "hydrogen_bonds_accepted": 0, "angle_from_the_leaving_atom": 115}, {"atoms": "Ge2–O3", "group": "OH", "length_ang": 1.829, "bond_order": 0.71, "charge": -0.86, "hydrogen_bonds_accepted": 1, "angle_from_the_leaving_atom": 120}, {"atoms": "Ge2–O4", "group": "OH", "length_ang": 1.816, "bond_order": 0.73, "charge": -0.85, "hydrogen_bonds_accepted": 1, "angle_from_the_leaving_atom": 119}]}, {"point": "saddle 2", "what": "Between the two ends of its descents, Ge2–Si5 breaks.", "unstable_mode_per_cm": "214i", "that_mode_mostly_changes": ["Ge2–Si5", "Si5–F8"], "free_energy_at_25_C_kJ_per_mol": {"ωB97M-V": 45.0, "PBE0-D3(BJ)": 46.5, "r²SCAN-D4": 38.2, "LC-ωPBE-D3(BJ)": 65.4, "ωB97M-V in C-PCM": 25.5}, "energy_without_thermal_terms_by_ωB97M-V_kJ_per_mol": -42.0, "centre": "Ge2", "centre's_charge": 1.12, "centre's_neighbours": [{"atoms": "Ge2–Si5", "group": "SiH₃(F), which leaves", "length_ang": 2.553, "bond_order": 0.68, "charge": 0.76}, {"atoms": "Ge2–O1", "group": "OH", "length_ang": 1.86, "bond_order": 0.67, "charge": -0.86, "hydrogen_bonds_accepted": 1, "angle_from_the_leaving_atom": 122}, {"atoms": "Ge2–O3", "group": "OH", "length_ang": 1.854, "bond_order": 0.69, "charge": -0.85, "hydrogen_bonds_accepted": 1, "angle_from_the_leaving_atom": 119}, {"atoms": "Ge2–O4", "group": "OH", "length_ang": 1.839, "bond_order": 0.7, "charge": -0.85, "hydrogen_bonds_accepted": 1, "angle_from_the_leaving_atom": 117}], "other_changing_bonds": [{"atoms": "Si5–F8", "length_ang": 1.729, "bond_order": 0.42}], "other_imaginary_modes_counted_as_real_per_cm": ["31i"]}, {"point": "intermediate 2", "what": "an intermediate with the bond broken and nothing in its place", "molecules": "GeH₃O₃⁻ + SiH₃F + H₂O₂ + 3 H₂O", "free_energy_at_25_C_kJ_per_mol": {"ωB97M-V": -9.5, "PBE0-D3(BJ)": 8.0, "r²SCAN-D4": -1.6, "LC-ωPBE-D3(BJ)": 27.4, "ωB97M-V in C-PCM": -23.5}, "energy_without_thermal_terms_by_ωB97M-V_kJ_per_mol": -89.1, "centre": "Ge2", "centre's_charge": 0.79, "centre's_neighbours": [{"atoms": "Ge2–Si5", "group": "SiH₃(F), which leaves", "length_ang": 3.898, "bond_order": 0, "charge": 1.08}, {"atoms": "Ge2–O1", "group": "OH", "length_ang": 1.93, "bond_order": 0.65, "charge": -0.86, "hydrogen_bonds_accepted": 1, "angle_from_the_leaving_atom": 168}, {"atoms": "Ge2–O3", "group": "OH", "length_ang": 1.887, "bond_order": 0.7, "charge": -0.87, "hydrogen_bonds_accepted": 1, "angle_from_the_leaving_atom": 99}, {"atoms": "Ge2–O4", "group": "OH", "length_ang": 1.955, "bond_order": 0.6, "charge": -0.83, "hydrogen_bonds_accepted": 2, "angle_from_the_leaving_atom": 92}]}, {"point": "saddle 3", "what": "Between the two ends of its descents, Si5–O7 forms and H21 moves from O7 to O1.", "unstable_mode_per_cm": "559i", "that_mode_mostly_changes": ["O1–H21", "O7–H21"], "free_energy_at_25_C_kJ_per_mol": {"ωB97M-V": 5.9, "PBE0-D3(BJ)": 23.8, "r²SCAN-D4": 6.0, "LC-ωPBE-D3(BJ)": 43.8, "ωB97M-V in C-PCM": -7.9}, "energy_without_thermal_terms_by_ωB97M-V_kJ_per_mol": -66.3, "centre": "Ge2", "centre's_charge": 0.82, "centre's_neighbours": [{"atoms": "Ge2–Si5", "group": "SiH₃(F)(O), which leaves", "length_ang": 5.192, "bond_order": 0, "charge": 1.06}, {"atoms": "Ge2–O1", "group": "OH₂", "length_ang": 2.009, "bond_order": 0.53, "charge": -0.76, "hydrogen_bonds_accepted": 0, "angle_from_the_leaving_atom": 43}, {"atoms": "Ge2–O3", "group": "OH", "length_ang": 1.894, "bond_order": 0.7, "charge": -0.88, "hydrogen_bonds_accepted": 1, "angle_from_the_leaving_atom": 103}, {"atoms": "Ge2–O4", "group": "OH", "length_ang": 1.899, "bond_order": 0.68, "charge": -0.86, "hydrogen_bonds_accepted": 1, "angle_from_the_leaving_atom": 53}], "other_changing_bonds": [{"atoms": "O1–H21", "length_ang": 1.207, "bond_order": 0.43}, {"atoms": "Si5–O7", "length_ang": 2.139, "bond_order": 0.25}, {"atoms": "O7–H21", "length_ang": 1.209, "bond_order": 0.42}]}, {"point": "intermediate 3", "what": "an intermediate with the bond broken and nothing in its place", "molecules": "GeH₄O₃ + SiH₄O₂F⁻ + 3 H₂O", "free_energy_at_25_C_kJ_per_mol": {"ωB97M-V": -30.8, "PBE0-D3(BJ)": -12.4, "r²SCAN-D4": -24.3, "LC-ωPBE-D3(BJ)": 9.4, "ωB97M-V in C-PCM": -50.2}, "energy_without_thermal_terms_by_ωB97M-V_kJ_per_mol": -123.2, "centre": "Ge2", "centre's_charge": 0.85, "centre's_neighbours": [{"atoms": "Ge2–Si5", "group": "SiH₃(F)(O), which leaves", "length_ang": 4.36, "bond_order": 0, "charge": 1.07}, {"atoms": "Ge2–O1", "group": "OH", "length_ang": 1.884, "bond_order": 0.72, "charge": -0.85, "hydrogen_bonds_accepted": 1, "angle_from_the_leaving_atom": 152}, {"atoms": "Ge2–O3", "group": "OH", "length_ang": 1.891, "bond_order": 0.71, "charge": -0.85, "hydrogen_bonds_accepted": 1, "angle_from_the_leaving_atom": 75}, {"atoms": "Ge2–O4", "group": "OH₂", "length_ang": 2.114, "bond_order": 0.43, "charge": -0.72, "hydrogen_bonds_accepted": 0, "angle_from_the_leaving_atom": 63}]}, {"point": "saddle 4", "what": "Between the two ends of its descents, Si5–F8 breaks.", "unstable_mode_per_cm": "123i", "that_mode_mostly_changes": ["Si5–F8"], "free_energy_at_25_C_kJ_per_mol": {"ωB97M-V": 21.4, "PBE0-D3(BJ)": 46.1, "r²SCAN-D4": 27.5, "LC-ωPBE-D3(BJ)": 67.0, "ωB97M-V in C-PCM": 5.4}, "energy_without_thermal_terms_by_ωB97M-V_kJ_per_mol": -69.8, "centre": "Ge2", "centre's_charge": 0.85, "centre's_neighbours": [{"atoms": "Ge2–Si5", "group": "SiH₃(F)(O), which leaves", "length_ang": 5.205, "bond_order": 0, "charge": 1.01}, {"atoms": "Ge2–O1", "group": "OH", "length_ang": 1.894, "bond_order": 0.71, "charge": -0.86, "hydrogen_bonds_accepted": 1, "angle_from_the_leaving_atom": 95}, {"atoms": "Ge2–O3", "group": "OH₂", "length_ang": 2.152, "bond_order": 0.4, "charge": -0.71, "hydrogen_bonds_accepted": 0, "angle_from_the_leaving_atom": 44}, {"atoms": "Ge2–O4", "group": "OH", "length_ang": 1.866, "bond_order": 0.74, "charge": -0.87, "hydrogen_bonds_accepted": 1, "angle_from_the_leaving_atom": 49}], "other_changing_bonds": [{"atoms": "Si5–F8", "length_ang": 2.265, "bond_order": 0.16}]}, {"point": "intermediate 4", "what": "an intermediate with the bond broken and nothing in its place", "molecules": "GeH₄O₃ + SiH₄O₂ + F⁻ + 3 H₂O", "free_energy_at_25_C_kJ_per_mol": {"ωB97M-V": -2.0, "PBE0-D3(BJ)": 11.9, "r²SCAN-D4": 0.9, "LC-ωPBE-D3(BJ)": 35.2, "ωB97M-V in C-PCM": -17.8}, "energy_without_thermal_terms_by_ωB97M-V_kJ_per_mol": -88.9, "centre": "Ge2", "centre's_charge": 0.83, "centre's_neighbours": [{"atoms": "Ge2–Si5", "group": "SiH₃(O), which leaves", "length_ang": 5.672, "bond_order": 0, "charge": 1.02}, {"atoms": "Ge2–O1", "group": "OH", "length_ang": 1.895, "bond_order": 0.69, "charge": -0.85, "hydrogen_bonds_accepted": 1, "angle_from_the_leaving_atom": 25}, {"atoms": "Ge2–O3", "group": "OH", "length_ang": 1.866, "bond_order": 0.76, "charge": -0.91, "hydrogen_bonds_accepted": 0, "angle_from_the_leaving_atom": 81}, {"atoms": "Ge2–O4", "group": "OH₂", "length_ang": 2.1, "bond_order": 0.44, "charge": -0.72, "hydrogen_bonds_accepted": 0, "angle_from_the_leaving_atom": 72}]}, {"point": "saddle 5", "what": "Between the two ends of its descents, Ge2–O7 forms, O6–O7 breaks and H21 moves from O3 to F8.", "unstable_mode_per_cm": "460i", "that_mode_mostly_changes": ["O6–O7", "Ge2–O7"], "free_energy_at_25_C_kJ_per_mol": {"ωB97M-V": 58.6, "PBE0-D3(BJ)": 60.4, "r²SCAN-D4": 16.9, "LC-ωPBE-D3(BJ)": 110.8, "ωB97M-V in C-PCM": 45.0}, "energy_without_thermal_terms_by_ωB97M-V_kJ_per_mol": -19.1, "centre": "Ge2", "centre's_charge": 0.93, "centre's_neighbours": [{"atoms": "Ge2–Si5", "group": "SiH₃(O), which leaves", "length_ang": 4.776, "bond_order": 0, "charge": 1.02}, {"atoms": "Ge2–O1", "group": "OH", "length_ang": 1.858, "bond_order": 0.72, "charge": -0.86, "hydrogen_bonds_accepted": 1, "angle_from_the_leaving_atom": 79}, {"atoms": "Ge2–O3", "group": "OH₂", "length_ang": 2.08, "bond_order": 0.42, "charge": -0.71, "hydrogen_bonds_accepted": 0, "angle_from_the_leaving_atom": 102}, {"atoms": "Ge2–O4", "group": "OH", "length_ang": 1.877, "bond_order": 0.69, "charge": -0.92, "hydrogen_bonds_accepted": 0, "angle_from_the_leaving_atom": 165}, {"atoms": "Ge2–O7", "group": "OH(O)", "length_ang": 2.313, "bond_order": 0.32, "charge": -0.41, "hydrogen_bonds_accepted": 0, "angle_from_the_leaving_atom": 15}], "other_changing_bonds": [{"atoms": "O3–H21", "length_ang": 1.046, "bond_order": 0.62}, {"atoms": "O6–O7", "length_ang": 1.653, "bond_order": 0.78}, {"atoms": "F8–H21", "length_ang": 1.401, "bond_order": 0.22}]}, {"point": "the products' complex", "molecules": "GeSiH₆O₄F⁻ + 4 H₂O", "free_energy_at_25_C_kJ_per_mol": {"ωB97M-V": -436.4, "PBE0-D3(BJ)": -412.2, "r²SCAN-D4": -434.3, "LC-ωPBE-D3(BJ)": -423.4, "ωB97M-V in C-PCM": -453.1}, "energy_without_thermal_terms_by_ωB97M-V_kJ_per_mol": -529.0, "centre": "Ge2", "centre's_charge": 1.75, "centre's_neighbours": [{"atoms": "Ge2–Si5", "group": "SiH₃(O), which leaves", "length_ang": 3.199, "bond_order": 0, "charge": 1.01}, {"atoms": "Ge2–O1", "group": "OH", "length_ang": 1.814, "bond_order": 0.69, "charge": -0.85, "hydrogen_bonds_accepted": 1}, {"atoms": "Ge2–O3", "group": "OH", "length_ang": 1.811, "bond_order": 0.69, "charge": -0.85, "hydrogen_bonds_accepted": 1}, {"atoms": "Ge2–O4", "group": "OH", "length_ang": 1.803, "bond_order": 0.73, "charge": -0.89, "hydrogen_bonds_accepted": 0}, {"atoms": "Ge2–O6", "group": "O(Si)", "length_ang": 1.863, "bond_order": 0.56, "charge": -0.99, "hydrogen_bonds_accepted": 1}, {"atoms": "Ge2–F8", "group": "F", "length_ang": 1.893, "bond_order": 0.46, "charge": -0.66, "hydrogen_bonds_accepted": 0}]}], "barrier": {"at_25_C_kJ_per_mol": {"ωB97M-V": 89.3, "PBE0-D3(BJ)": 72.7, "r²SCAN-D4": 51.8, "LC-ωPBE-D3(BJ)": 110.8, "ωB97M-V in C-PCM": 95.2}, "range_over_the_methods_kJ_per_mol": 59.0, "that_range_as_percent_of_ωB97M-V's_barrier": 66, "by_ωB97M-V_it_runs": "from intermediate 3 to saddle 5", "its_parts_by_ωB97M-V_kJ_per_mol": {"energy_in_a_vacuum": 127.8, "the_continuum": -23.7, "zero_point_energy": -13.3, "thermal_enthalpy": 2.1, "minus_T_times_entropy": -3.5}, "the_same_rise_by_the_structures'_B3LYP-D4_kJ_per_mol": 59.2}, "rates": [{"celsius": 25, "barrier_by_ωB97M-V_kJ_per_mol": 89.3, "log10_of_the_rate_per_second_with_1_mol_per_L_of_etchant_with_its_parts_together": {"ωB97M-V": -2.9, "PBE0-D3(BJ)": 0.1, "r²SCAN-D4": 3.7, "LC-ωPBE-D3(BJ)": -6.6, "ωB97M-V in C-PCM": -3.9}}, {"celsius": 80, "barrier_by_ωB97M-V_kJ_per_mol": 88.9, "log10_of_the_rate_per_second_with_1_mol_per_L_of_etchant_with_its_parts_together": {"ωB97M-V": -0.3, "PBE0-D3(BJ)": 2.0, "r²SCAN-D4": 3.5, "LC-ωPBE-D3(BJ)": -5.5, "ωB97M-V in C-PCM": -1.1}}], "another_path": {"mechanism": "oxidation in several steps", "points": ["the reactants' complex", {"point": "saddle 6", "what": "Between the two ends of its descents, Si5–F8 forms and Ge2–Si5 breaks.", "unstable_mode_per_cm": "211i", "that_mode_mostly_changes": ["Ge2–Si5", "Si5–F8"], "free_energy_at_25_C_kJ_per_mol": {"ωB97M-V": 48.0, "PBE0-D3(BJ)": 51.4, "r²SCAN-D4": 42.5, "LC-ωPBE-D3(BJ)": 69.9, "ωB97M-V in C-PCM": 39.3}, "energy_without_thermal_terms_by_ωB97M-V_kJ_per_mol": -40.6, "centre": "Ge2", "centre's_charge": 1.11, "centre's_neighbours": [{"atoms": "Ge2–Si5", "group": "SiH₃(F), which leaves", "length_ang": 2.586, "bond_order": 0.65, "charge": 0.73}, {"atoms": "Ge2–O1", "group": "OH", "length_ang": 1.848, "bond_order": 0.7, "charge": -0.92, "hydrogen_bonds_accepted": 0, "angle_from_the_leaving_atom": 115}, {"atoms": "Ge2–O3", "group": "OH", "length_ang": 1.836, "bond_order": 0.72, "charge": -0.92, "hydrogen_bonds_accepted": 0, "angle_from_the_leaving_atom": 125}, {"atoms": "Ge2–O4", "group": "OH", "length_ang": 1.868, "bond_order": 0.66, "charge": -0.87, "hydrogen_bonds_accepted": 1, "angle_from_the_leaving_atom": 118}], "other_changing_bonds": [{"atoms": "Si5–F8", "length_ang": 1.747, "bond_order": 0.41}]}, "intermediate 2", "saddle 3", "intermediate 3", "saddle 4", "intermediate 4", "saddle 5", "the products' complex"], "barrier_at_25_C_kJ_per_mol": {"ωB97M-V": 89.3, "PBE0-D3(BJ)": 72.7, "r²SCAN-D4": 51.8, "LC-ωPBE-D3(BJ)": 110.8, "ωB97M-V in C-PCM": 95.2}}, "net_reaction": {"about": "That bond's reaction with the neutral reagent, between separate molecules in the continuum with no explicit water, each at 1 mol/L but for water, which is pure. The path's own products may differ from these, as by taking up water. Against eight measured equilibria, ωB97M-V's net reactions are 28 kJ/mol (109%) too favourable for the four in which HF replaces a borate's OH, and 6 (47%) off on average for the rest.", "smiles": "OO + [OH][Ge]([OH])([OH])[SiH3] >> O + [OH][Ge]([OH])([OH])[O][SiH3]", "free_energy_at_25_C_kJ_per_mol": {"ωB97M-V": -444.8, "PBE0-D3(BJ)": -425.0, "r²SCAN-D4": -436.9, "LC-ωPBE-D3(BJ)": -441.3, "CCSD(T)": -454.4, "ωB97M-V in C-PCM": -447.8}, "energy_without_thermal_terms_by_ωB97M-V_kJ_per_mol": -458.2}, "other_saddles_or_held_points": {"about": "These are the structures' own B3LYP-D4 energies, with no thermal terms, above the reactants' complex. None is on the paths above.", "list": [{"between": ["the products' complex", "intermediate 4"], "is_a_saddle": true, "energy_kJ_per_mol": 40.8, "changing_bonds_ang": ["O–H 1.51", "Ge–O 2.47", "O–O 1.63", "O–H 1.04"]}, {"between": ["the products' complex", "an intermediate with the bond broken and nothing in its place"], "is_a_saddle": true, "energy_kJ_per_mol": 43.3, "changing_bonds_ang": ["Ge–O 2.39", "O–O 1.63", "F–H 1.08", "O–H 1.28"]}, {"between": ["the products' complex", "an intermediate with the bond broken and nothing in its place"], "is_a_saddle": true, "energy_kJ_per_mol": 50.4, "changing_bonds_ang": ["Ge–O 2.50", "O–O 1.61", "F–H 1.05", "O–H 1.33"]}, {"between": ["the products' complex", "an adduct"], "is_a_saddle": true, "energy_kJ_per_mol": 92.8, "changing_bonds_ang": ["Ge–Si 2.44", "Si–O 2.15", "O–O 1.50"]}]}, "starts_in_the_search": 13702, "doubts": ["Some of these results are doubtful; see the notes after them."], "series": ["Ge–SiH₃, with OH or SiH₃ on the centre, in which what changes is the number of SiH₃ groups on the centre", "Ge–SiH₃, with H or OH on the centre, in which what changes is the number of OH groups on the centre", "Ge–SiH₃, with OH or F on the centre, in which what changes is the number of F groups on the centre", "M(OH)₃–M′H₃, in which what changes is the elements M and M′", "Ge(OH)₃–SiH₃ with each etchant"], "structures_ang": {"the separate cluster": ["O -1.385 -1.308 1.090", "Ge -0.523 0.125 0.419", "O -1.978 1.059 -0.066", "O 0.119 1.086 1.810", "Si 1.091 -0.348 -1.293", "H -0.780 -2.038 1.298", "H -1.753 1.912 -0.469", "H 1.022 0.824 2.055", "H 0.416 -1.147 -2.342", "H 2.199 -1.111 -0.672", "H 1.572 0.945 -1.831"], "the reactants' complex": ["O 0.238 -0.315 -1.538", "Ge 0.603 1.250 -0.706", "O 0.101 1.055 1.018", "O 2.391 1.315 -0.620", "Si -0.322 3.163 -1.803", "O 1.976 -0.270 2.414", "O 2.824 -0.678 1.319", "F -2.041 -0.314 1.295", "O -0.885 -2.570 1.827", "O -2.436 -0.715 -1.224", "O 1.216 -2.366 0.067", "H -0.743 -0.482 -1.540", "H -0.761 0.541 1.127", "H 2.709 0.650 0.036", "H -1.790 2.969 -1.861", "H 0.016 4.371 -1.015", "H 0.248 3.246 -3.168", "H 1.263 0.261 1.953", "H 2.275 -1.394 0.868", "H -1.373 -1.717 1.640", "H -1.511 -3.275 1.606", "H -2.367 -0.541 -0.240", "H -2.963 0.017 -1.578", "H 0.464 -2.503 0.696", "H 0.870 -1.699 -0.574"], "saddle 1": ["O -0.405 0.007 1.193", "Ge 0.013 -1.029 -0.245", "O 1.825 -0.949 -0.057", "O -0.389 -0.068 -1.720", "Si -1.123 -3.127 -0.197", "O 1.345 2.843 1.005", "O 0.411 2.407 2.013", "F -2.546 -1.642 0.602", "O 3.240 1.004 1.164", "O -3.259 -0.065 -1.408", "O 0.380 2.540 -1.545", "H -1.327 -0.230 1.413", "H 2.294 -1.445 -0.746", "H -0.090 0.878 -1.656", "H -1.301 -3.698 1.156", "H -2.203 -3.297 -1.193", "H -0.047 -4.028 -0.764", "H 2.753 0.253 0.737", "H 0.076 1.533 1.658", "H 2.112 2.202 1.109", "H 3.409 0.713 2.073", "H -3.120 -0.664 -0.631", "H -2.340 0.078 -1.712", "H -0.400 3.109 -1.631", "H 0.692 2.674 -0.616"], "intermediate 1": ["O -1.379 -2.948 -0.965", "Ge -0.426 -1.537 -0.312", "O -0.214 -2.050 1.432", "O -1.693 -0.281 0.028", "Si 1.510 -0.921 -1.642", "O -0.575 1.856 2.350", "O -1.753 1.023 2.353", "F 1.854 0.338 -0.255", "O 1.354 0.014 2.416", "O -1.625 1.745 -1.810", "O 0.380 2.614 -0.189", "H -1.096 -3.176 -1.865", "H 0.268 -2.890 1.501", "H -1.731 0.403 -0.689", "H 1.114 -1.972 -2.693", "H 1.412 0.255 -2.547", "H 2.822 -1.526 -1.292", "H 0.801 -0.788 2.263", "H -1.713 0.554 1.468", "H 0.170 1.194 2.474", "H 1.702 0.189 1.515", "H -0.870 2.145 -1.304", "H -1.238 1.454 -2.649", "H 0.980 1.838 -0.269", "H -0.053 2.465 0.680"], "saddle 2": ["O 1.481 -0.506 -0.287", "Ge -0.280 -1.105 -0.319", "O -0.528 -1.481 1.478", "O -1.163 0.505 -0.209", "Si -1.120 -2.762 -2.071", "O 0.326 2.361 2.109", "O -1.079 2.143 1.863", "F 0.538 -3.251 -2.034", "O 0.937 0.008 3.191", "O -0.322 2.376 -2.091", "O 1.750 2.211 -0.309", "H 2.027 -1.020 -0.902", "H -0.455 -2.433 1.651", "H -0.960 1.090 -0.977", "H -2.470 -2.448 -1.441", "H -1.156 -1.896 -3.279", "H -1.484 -4.180 -2.420", "H 0.558 -0.105 4.076", "H -1.084 1.514 1.077", "H 0.598 1.518 2.579", "H 0.400 -0.586 2.599", "H 0.494 2.412 -1.528", "H -0.025 2.021 -2.943", "H 1.746 1.223 -0.346", "H 1.272 2.391 0.532"], "intermediate 2": ["O 2.468 1.567 0.081", "Ge 1.528 -0.081 0.430", "O 0.145 0.860 1.303", "O 0.578 -0.109 -1.278", "Si 0.397 -3.722 1.244", "O -0.154 3.381 -0.071", "O 1.192 3.801 -0.386", "F 0.539 -3.532 -0.370", "O -2.246 -0.285 1.641", "O -0.677 2.004 -2.284", "O -1.974 -1.185 -1.017", "H 3.300 1.411 -0.392", "H -0.447 2.940 -0.922", "H 1.066 -0.653 -1.917", "H 1.758 -3.708 1.817", "H -0.260 -5.031 1.448", "H -0.432 -2.618 1.765", "H -0.002 1.744 0.903", "H -1.342 0.135 1.557", "H -2.116 -1.032 2.244", "H 1.729 2.958 -0.220", "H -1.059 -0.839 -1.145", "H -0.206 1.183 -1.957", "H -1.605 1.741 -2.384", "H -2.178 -0.930 -0.091"], "saddle 3": ["O 1.056 1.472 0.017", "Ge 0.653 2.357 1.775", "O -1.097 2.816 1.217", "O -0.047 0.769 2.546", "Si 1.235 -2.504 0.045", "O -0.991 -0.783 -0.996", "O 0.431 -0.712 -0.801", "F 2.571 -1.539 -0.096", "O 1.419 -0.518 -3.370", "O -2.001 1.899 -1.231", "O -2.026 -0.597 1.445", "H 1.992 1.575 -0.216", "H -1.368 -0.771 -0.064", "H 0.657 0.208 2.906", "H 1.994 -3.684 0.603", "H 0.656 -3.091 -1.185", "H 0.296 -2.214 1.150", "H -1.179 3.782 1.172", "H 1.359 -1.413 -3.734", "H 1.058 -0.599 -2.455", "H 0.707 0.378 -0.356", "H -1.294 -0.080 1.893", "H -1.638 0.992 -1.282", "H -1.677 2.229 -0.358", "H -2.765 0.026 1.375"], "intermediate 3": ["O -1.632 -1.109 -2.494", "Ge -1.121 0.623 -1.955", "O -1.806 0.369 -0.211", "O 0.792 -0.034 -1.340", "Si 1.161 3.349 0.569", "O 0.029 1.072 1.613", "O 1.132 1.493 0.764", "F 1.345 5.067 0.274", "O 0.860 -2.421 -0.178", "O -1.678 -3.241 -0.874", "O 0.835 -1.418 2.397", "H -1.732 -2.467 -1.498", "H 1.717 -1.342 2.792", "H 1.034 0.562 -0.561", "H 2.341 3.043 -0.296", "H -0.224 3.347 0.019", "H 1.300 3.530 2.040", "H -0.043 -2.791 -0.327", "H 0.803 -0.967 -0.955", "H 0.872 -2.134 0.767", "H -1.537 -1.240 -3.450", "H -1.965 -0.571 -0.018", "H -0.694 0.844 0.953", "H -2.361 -3.076 -0.207", "H 0.570 -0.490 2.176"], "saddle 4": ["O -0.115 -1.771 -2.540", "Ge -0.642 0.042 -2.674", "O -1.765 -0.090 -0.844", "O 0.910 0.574 -1.785", "Si 0.203 1.130 2.345", "O 0.326 -1.470 1.999", "O -0.554 -0.320 1.850", "F -1.240 1.815 0.738", "O 2.405 -0.846 -0.008", "O 0.195 3.189 -0.970", "O -0.757 -2.657 -0.110", "H -0.578 -2.298 -3.211", "H -1.315 -3.448 -0.144", "H 0.830 1.523 -1.538", "H -0.703 2.011 3.109", "H 1.131 1.780 1.398", "H 1.128 0.588 3.396", "H -1.550 -0.919 -0.361", "H 1.834 -0.337 -0.638", "H 1.806 -1.092 0.720", "H -0.354 2.736 -0.275", "H -1.557 0.668 -0.197", "H -0.039 -2.034 1.260", "H 0.850 3.703 -0.476", "H -0.449 -2.475 -1.041"], "intermediate 4": ["O 0.807 0.837 -1.762", "Ge 0.243 2.641 -1.633", "O -1.426 2.288 -2.392", "O -0.478 2.385 0.322", "Si -0.071 -2.920 -0.561", "O -0.612 -1.196 -2.353", "O -1.088 -1.663 -1.059", "F 1.307 1.655 1.944", "O 2.695 0.302 0.211", "O -2.034 0.255 0.751", "O -0.220 -0.300 2.751", "H 1.532 0.623 -1.126", "H -0.495 -0.134 3.665", "H 0.265 2.153 0.980", "H -0.667 -3.326 0.730", "H 1.311 -2.420 -0.395", "H -0.109 -4.016 -1.554", "H -1.691 1.359 -2.288", "H 2.589 -0.635 0.435", "H 2.195 0.796 0.920", "H -0.058 -0.365 -2.096", "H -1.126 1.624 0.405", "H -1.777 -0.385 0.055", "H -1.485 -0.010 1.530", "H 0.392 0.453 2.517"], "saddle 5": ["O -0.991 -1.523 2.088", "Ge -1.902 -0.335 0.988", "O -0.876 1.327 1.705", "O -3.280 -0.070 2.237", "Si 1.251 -2.157 -2.101", "O 1.327 -0.813 -1.111", "O -0.230 -0.647 -0.578", "F -0.063 2.891 0.008", "O 2.340 1.754 -0.402", "O -0.790 1.485 -2.044", "O 1.755 -1.369 1.706", "H -1.339 -1.519 2.994", "H -1.404 1.815 2.358", "H -4.016 0.418 1.835", "H 0.354 -1.912 -3.256", "H 2.646 -2.357 -2.565", "H 0.785 -3.346 -1.350", "H 2.065 0.857 -0.676", "H -0.474 0.125 -1.189", "H 1.487 2.218 -0.230", "H -0.546 2.014 0.989", "H -0.521 2.121 -1.323", "H -0.137 1.607 -2.750", "H 0.793 -1.433 1.912", "H 1.765 -1.149 0.755"], "the products' complex": ["O 1.107 -2.145 -0.514", "Ge 1.020 -1.154 1.004", "O -0.585 -0.729 1.725", "O 2.532 -0.643 1.844", "Si 1.559 0.790 -1.479", "O 0.986 0.423 0.012", "O -0.151 2.592 1.181", "F 1.016 -2.757 2.010", "O -2.069 2.504 -0.798", "O -2.552 -0.182 -0.161", "O -1.362 -2.002 -1.914", "H 1.204 -3.084 -0.285", "H -0.861 -1.428 2.339", "H -1.384 2.628 -0.095", "H 0.688 0.269 -2.562", "H 2.933 0.264 -1.689", "H 1.598 2.271 -1.589", "H -0.568 2.329 2.015", "H 0.292 1.770 0.849", "H -1.590 2.615 -1.633", "H -2.405 0.749 -0.443", "H -1.882 -0.337 0.544", "H 2.791 -1.327 2.482", "H -1.836 -1.345 -1.353", "H -0.482 -2.071 -1.488"], "saddle 6": ["O -1.695 -2.921 -0.880", "Ge -0.616 -1.540 -0.295", "O -0.481 -2.206 1.410", "O -1.887 -0.213 0.040", "Si 1.386 -0.967 -1.828", "O -0.440 1.689 2.335", "O -1.686 0.964 2.387", "F 1.839 -0.017 -0.434", "O 1.429 -0.257 2.338", "O -1.521 1.839 -1.834", "O 0.540 2.501 -0.152", "H -1.777 -2.913 -1.846", "H 0.166 -1.671 1.910", "H -1.837 0.481 -0.658", "H 2.004 -2.313 -1.705", "H 0.362 -1.059 -2.933", "H 2.378 -0.137 -2.606", "H 2.196 -0.263 2.931", "H -1.750 0.536 1.473", "H 0.250 0.981 2.456", "H 1.787 -0.177 1.432", "H -0.741 2.144 -1.305", "H -1.145 1.484 -2.654", "H 1.134 1.741 -0.287", "H 0.104 2.295 0.706"]}, "notes_on_the_results": {"doubts": ["The structures' own method gives a barrier 30 kJ/mol lower, so ωB97M-V's own saddle may lie elsewhere."]}, "run_times": ["search by a learned potential (OrbMol-v2) plus a model of solvation, 3 runs (25 atoms): 351 to 756 s each on 32 vCPUs (AMD EPYC).", "convergence of saddles, with the descents to their ends, by B3LYP-D4 in C-PCM water, in PySCF, 10 runs (25 atoms): 622 to 1,643 s each on 8 vCPUs (AMD EPYC, Intel Xeon).", "relaxation of the lowest candidates by B3LYP-D4 in C-PCM water, in PySCF, 6 runs (25 atoms): 327 to 484 s each on 8 vCPUs (AMD EPYC, Intel Xeon).", "vibrations by B3LYP-D4 in C-PCM water, in PySCF, 12 runs (25 atoms): 796 to 1,385 s each on 16 vCPUs (AMD EPYC, Intel Xeon).", "def2-TZVPD single points in PySCF, in four functionals in SMD water, and in ωB97M-V also in C-PCM and a vacuum, 20 runs (3 to 25 atoms): 18 to 1,756 s each on 4 vCPUs (AMD EPYC, Intel Xeon).", "search by a learned potential (OrbMol-v2) plus a model of solvation, 4 runs (11 to 14 atoms): 72 to 355 s each on 16 vCPUs (AMD EPYC, Intel Xeon).", "relaxation of the lowest candidates by B3LYP-D4 in C-PCM water, in PySCF, 5 runs (3 to 14 atoms): 17 to 307 s each on 4 vCPUs (AMD EPYC, Intel Xeon).", "vibrations by B3LYP-D4 in C-PCM water, in PySCF, 5 runs (3 to 14 atoms): 7 to 275 s each on 4 vCPUs (AMD EPYC).", "search by a learned potential (OrbMol-v2) plus a model of solvation, 2 runs (3 to 4 atoms): 10 to 60 s each on 4 vCPUs (AMD EPYC)."]}